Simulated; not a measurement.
{"formula": "Cs2RuCl5F", "space_group": "I4mm", "property": "effective masses", "method": {"name": "r²SCAN+rVV10 without spin–orbit coupling or phonons, as the bare bands' conductivity masses, averaged over each edge's carriers at 300 K", "program": "The DFT code and BoltzTraP2 26.3.1"}, "notes": ["A carrier's mass is the harmonic mean over directions.", "The distance to the next band is the least at one k-point, among the states within 0.1 eV of the edge.", "The moments are held in their order, which a real crystal may have lost at 300 K. Another order, even of nearly the same energy, can halve or double a heavy mass.", "Values are capped at 50 mₑ. A heavier mass is only rough, and the interpolation's noise can make it far too light.", "The remaining notes are on the crystal's structure and ground state.", "Without a U, the gap in r²SCAN+rVV10 of a compound with moments on an open d shell can be several times too narrow.", "r²SCAN+rVV10 can choose the wrong magnetic order, or give one to a crystal that really has none."], "caution": "Some of these results are doubtful; see the notes after them.", "structure": {"cell": {"a": 7.147, "c": 9.915}, "sites": [["Cs", "4b", 0, 0.5, 0], ["Ru", "2a", 0, 0, 0.2475], ["Cl", "2a", 0, 0, 0.0156], ["Cl", "8c", 0.233, 0.233, 0.2509], ["F", "2a", 0, 0, 0.4393]], "relaxed_in": "r²SCAN+rVV10", "starting_structure": "a calculated one from the Alexandria database"}, "values": {"electron_mass_mₑ": 40, "electron_masses_by_direction_mₑ": {"in the ab plane": 28, "along c": "over 50"}, "electron_density_of_states_mass_mₑ": 24, "effective_density_of_conduction_states_at_300_K_per_cm3": 2.9e+21, "distance_to_the_next_conduction_band_of_its_spin_eV": 0.0, "hole_mass_mₑ": 3.8, "hole_masses_by_direction_mₑ": {"in the ab plane": 2.5, "along c": "over 50"}, "hole_density_of_states_mass_mₑ": 4.5, "effective_density_of_valence_states_at_300_K_per_cm3": 2.4e+20, "distance_to_the_next_valence_band_of_its_spin_eV": 0.55}, "ground_state": {"method": "r²SCAN+rVV10", "program": "dft", "energy_above_hull_meV_per_atom": 11, "magnetic_order": "antiferromagnetic"}, "notes_on_the_results": {"notes": ["Electrons: 27.8 mₑ in the ab plane and 390 along c, with a harmonic mean of 40.3. Their density-of-states mass, with all bands and valleys, is 23.7 mₑ. At the edge's own wavevector, the next band of its spin lies 0.05 eV higher. Among the states within 0.1 eV of the edge, that vertical distance falls to zero.", "Holes: 2.52 mₑ in the ab plane and 2000 along c, with a harmonic mean of 3.78. Their density-of-states mass, with all bands and valleys, is 4.47 mₑ. At the edge's own wavevector, the next band of its spin lies 0.56 eV lower. Among the states within 0.1 eV of the edge, that vertical distance falls to about 0.55 eV.", "The gap of these bands, 0.59 eV, is well under HSE06's, 2.05, so their edges may be other states than the real ones, or have other shapes.", "The magnetic cell is twice as large as the crystal's primitive cell. That folds the bands, so the next band can be the same one, brought from another wavevector.", "The remaining notes are on the crystal's structure and ground state.", "The ground state leaves out spin–orbit coupling, which is strong on Ru, and can change or remove the moments, and with them the order and any gap."], "on_the_method": {"known_error": "We have no test on magnets or on bands as narrow as its electrons' and holes', whose masses depend strongly on the functional, and whose real carriers often hop as small polarons."}}, "run_times": {"this_property": ["r²SCAN+rVV10 single point with band energies, 4 runs (18 atoms, 72 k-points, spin-polarised): from 20 s (bands at 18 k-points) to 4.4 min (bands at 320 k-points) on 16 vCPUs (Intel Xeon), summing to 10 min.", "BoltzTraP2, band interpolation and Boltzmann transport (18 atoms, 6 bands, 83 irreducible k-points): 3 s on 4 vCPUs (AMD EPYC).", "Together these used 2.7 vCPU-hours."]}}